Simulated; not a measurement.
{"film": "amorphous InGaZnO₄", "defect": "a proton", "series": "Protons in whole cells of amorphous In–Ga–Zn oxides, from film to film", "method": "Plane-wave PAW DFT in our DFT code, at the one k-point (¼, ¼, ¼) and at the film's own fixed lattice. r²SCAN found the structures, with the middle of a smooth cutoff at 330 eV in the searches and then at 540 eV. HSE06, DD-PBE0 and HISS are single points at those structures, at 510 eV. DD-PBE0 has 1/ε∞ = 0.276 of exact exchange, by the film's calculated ε∞, and HISS is a double range-separated hybrid. An even number of electrons was relaxed without spin, and then tested for a lower magnetic state in r²SCAN, but not in the hybrids. \"HSE06, relaxed\" has each structure converged again in HSE06. The search alone was at the k-point (½, ½, ½). A site is named by the metals about its O in the perfect film. The proton was relaxed from three starts on every O, and from more on the lower ones, with no anneal of the film. The hydride was relaxed in holes throughout the cell, and again about the lowest. A minimum or a hop wasn't kept if its atoms that move over 0.5 Å are 20 or more, and form a chain across the cell, and so join their own images. A glass can relax for good when it's disturbed. So at low or limiting minima the defect was undone and the film relaxed, and any gain of over 0.05 eV was added back there, and at each minimum that is nearer to that film than to the first. That test can miss a gain, so a low site may still owe some of its depth to one. It can also find a gain that a form hadn't taken, which puts that form too high. At −1, H was also searched throughout the cell as a hydroxyl beside two electrons that metals trap, mostly by drawing two metals together as the O between them made way. That search was at (¼, ¼, ¼), and passed over any form whose undoing left the glass itself lower. Each such form has its own correction for images. It had no hops, so how fast it arises is unknown. Hops between those minima were then tried in rounds, the likeliest to carry the flow first, by nudged elastic bands or from guessed saddles, and each saddle was converged and relaxed down both sides. It gets the lesser of their gains, and lies no lower than either. A converged elastic band also joins its own ends, at its top, and a low one that failed to was run longer, with twice the images. A band can step over a narrow saddle or a gain, or pass through a minimum or a hop that spans the cell, and so may join its ends too low. The search paired only minima whose O lie within 3.5 Å in the perfect film, and tried at most two hops between two O. But the film can shift two O together, so a last stage also allowed pairs whose O lie further apart, and any hop that was guessed to be low. It tried those that were likely to lower the way across, in up to six rounds. The long-range barrier is the top of the lowest way that was found from a site to its own periodic image, over the cell's lowest site, without the zero-point energy. The diffusivity D is that of one defect in equilibrium on the whole periodic network, as the mean of three axes. The search aims at the lowest way in any direction, so D is often that of one channel, which repeats from cell to cell. Rates are from harmonic transition-state theory with quantum modes and no thermal expansion, times Skodje and Truhlar's tunnelling factor for a parabolic barrier. A prefactor is one saddle's rate divided by exp(−barrier/kT), so it includes the zero-point energy, which the barrier leaves out. Every method's rate has r²SCAN's prefactor, in which any other mode within 15 cm⁻¹ of zero counts as 15. The modes are the whole cell's, at the search's settings. A site's share of the time includes its vibrations' free energy, and a rate from the lowest site counts only for that site's share. Only the sites and saddles that matter most were converged at 540 eV, and have their own hybrids and modes. The rest keep the search's energies, moved as those moved on average, though a hybrid can reorder them by a few tenths of an eV. A linear fit of ours, of the hybrids' energies to interatomic distances, then picked any further minima of charge +1 that a hybrid might put under the lowest, and up to three of those were converged too. One was passed over if it lay in another relaxed film, or if its own or a neighbour's undoing showed a gain in r²SCAN, or by that fit one of over half its depth in a hybrid. No value is the fit's. It also picked saddles to converge, where their assumed heights made a hybrid's way across seem too low or too high. A step's free energy is never taken as lower than that of either end. Where unconverged minima more than halved D in that way, the weightiest were converged too. A missed hop would make D too low, and a missed deeper site too high. A real film also has rarer and deeper sites than one cell, and other defects that trap, so fewer defects should move more slowly there. A formation energy has the Fermi level at the same method's conduction edge, with the atoms at rest, counts O from ½O₂ and H from ½H₂, and has Kumagai and Oba's correction for a charge's images, as the mean over the cell's converged structures at that charge. The level is the Fermi level at which the lowest forms that were found at the two charges tie, wherever they lie in the cell. It's counted from that edge, so one in the gap is negative. D at the edge is for the Fermi level at the conduction edge, if the proton freely becomes the cell's lowest hydride or, where that was searched, its lowest hydroxyl beside two trapped electrons, which are assumed not to move. It counts H's own three modes in each. A hydride can in fact hop, which may raise it by several decades where the (+1/−1) level is in the gap, while a lower form at −1 would lower it. In, Ga and Zn count as bonded to O within 2.65, 2.35 and 2.5 Å, and to H within 2.45, 2.2 and 2.25. A bond to O is broken or made if it passes that by 0.15 Å on both sides.", "film's_making": "The film is modelled by 8 cubic, periodic and stoichiometric cells of 168 atoms, with no surface and no hydrogen of their own. A learned potential cooled each from a melt, at 10 K/ps from 1,900 to 700 K, at no pressure. r²SCAN relaxed the cells to zero pressure, though a cube keeps a shear stress of about 1 GPa, and aged them: it put a vacancy (neutral, and +2) or a proton at each O, or a hydride beside each metal atom, relaxed, undid that and relaxed again, and kept any form that was over 0.04 eV lower with no O–O or metal–metal bond. A wider search can still find lower ones. A sputtered or ALD film isn't made so, and its structure may differ.", "known_errors": "In six cells of different compositions, r²SCAN's search went on with more starts at every O and about 70% more hops, but within its limits on which minima it pairs. That moved the barrier by at most 0.04 eV (3%), and D at 300 °C by at most 0.4 of a decade. An anneal by a learned potential, of 32 ps at up to 900 K, then led to a deeper site in two, by 0.12 and 0.18 eV (9 and 15% of the barrier, and about a decade in D), or in all six, by up to 0.5, if changes that span the cell count. In 14 cells the lowest site and the two weightiest saddles were converged again in a cell eight times as large, in r²SCAN at the lower cutoff and with no new search. The heights of 27 saddles moved by 0.12 eV (root mean square; 9% of the mean barrier), and by up to 0.3, while 1 didn't converge. None of those cells was of lowered density. Some of a site's depth in a hybrid may be a gain of the film's that r²SCAN lacks. The remaining tests were of single hops in such films. At the full cutoff and with opposite finite differences, 12 hops' r²SCAN prefactors moved by 0.08 of a decade (root mean square; 20%), but the harmonic approximation itself wasn't tested. At the same structures, 31 r²SCAN barriers differed in VASP by 0.05 eV (root mean square; 6%). Against the RPA at the same structures, 36 barriers of defects with H were on average 12% lower in r²SCAN, and 7 to 8% in HSE06 and DD-PBE0, while HISS's scattered by 12%. For 24 of bare vacancies, the root mean square difference was 5% in HSE06 and DD-PBE0, 10% in r²SCAN and 14% in HISS.", "lab_check": "For H⁺ in crystalline In₂O₃, HSE06's diffusivity at 450 °C was 6 times the measured one, within our bar of 30 times, but its activation energy was 44% (0.21 eV) too high, which misses our bar of 25%. In amorphous InGaZnO₄, HSE06's diffusivity (a geometric mean of eight cells) was off from four measured ones by a factor of 12 (from the logarithms' root mean square), within the bar of 30, being about 12 times too low at 100 °C and 19 times too high at 400. Its activation energy was 54% (0.44 eV) over the slope through those four, which misses the bar of 25%, and the other methods' were 46 to 68% over. The search was widened after the first comparison, in which HSE06 had a factor of 14 and 61%. The four are from one study, by way of a later paper's figure, of films rich in H whose ratio we took to be 1:1:1, and don't lie on one line: deuterium's slope up to 200 °C is 0.89 eV, and H's from 300 °C is 1.29. In crystalline ZnO, where we set no bar as measured slopes disagree, HSE06's diffusivity at 300 °C was about 85 times two measured ones, which traps may lower. Models of films' anneals and transistors' drift that were built on like calculations have missed their tests against measurements.", "cell": {"name": "cell 7", "atoms": "In24 Ga24 Zn24 O96", "side_Å": 12.85, "film's_density_g/cm³": 5.84, "defects_per_cm³": "5e+20"}, "search": "432 relaxations and 376 tried hops (16 of them in the last stage) gave 349 minima and 306 saddles that were kept. Of those, 8 sites and 14 tops were converged at 540 eV and kept, which in r²SCAN at 300 °C have 99% of the defect's time and 85% of the resistance. The main ones are given.", "lowest_sites": [{"site": "O 85 (InGaZn)", "hydrogen": [{"nearest_O_Å": 0.974, "next_O_Å": 2.32, "between_those_O_Å": 2.69, "nearest_O's_metals": "Zn at 2.08 Å (4 O), Ga at 2.13 Å (5 O), In at 2.18 Å (5 O)", "Bader_charge_e": 0.61}], "film's_change": {"furthest_move": "O by 0.34 Å"}, "over_the_lowest_eV": {"r²SCAN": 0.0, "HSE06": 0.0, "DD-PBE0": 0.0, "HISS": 0.11, "HSE06, relaxed": 0.0}, "share_of_the_defect's_time_in_r²SCAN": {"100 °C": "29%", "400 °C": "20%"}}, {"site": "O 85 (InGaZn)", "hydrogen": [{"nearest_O_Å": 0.973, "next_O_Å": 2.31, "between_those_O_Å": 2.67, "nearest_O's_metals": "Zn at 2.07 Å (4 O), Ga at 2.08 Å (5 O), In at 2.19 Å (5 O)", "Bader_charge_e": 0.61}], "film's_change": {"furthest_move": "Ga by 0.85 Å", "move_over_0.5_Å": "1 Ga and 1 O", "bonds_broken": "1 Ga–O", "bonds_made": "1 Ga–O"}, "over_the_lowest_eV": {"r²SCAN": 0.01, "HSE06": 0.05, "DD-PBE0": 0.06, "HISS": 0.24, "HSE06, relaxed": 0.06}, "share_of_the_defect's_time_in_r²SCAN": {"100 °C": "31%", "400 °C": "21%"}}, {"site": "O 85 (InGaZn)", "hydrogen": [{"nearest_O_Å": 0.973, "next_O_Å": 2.29, "between_those_O_Å": 2.69, "nearest_O's_metals": "Zn at 2.09 Å (4 O), Ga at 2.13 Å (5 O), In at 2.19 Å (5 O)", "Bader_charge_e": 0.6}], "film's_change": {"furthest_move": "O by 0.68 Å", "move_over_0.5_Å": "1 O"}, "over_the_lowest_eV": {"r²SCAN": 0.04, "HSE06": 0.01, "DD-PBE0": 0.01, "HISS": 0.1, "HSE06, relaxed": 0.0}, "share_of_the_defect's_time_in_r²SCAN": {"100 °C": "39%", "400 °C": "53%"}, "notes": ["Converging it again in HSE06 moved an atom by 0.6 Å, to the same structure as another site, so the two count once in relaxed HSE06."]}, {"site": "O 72 (InGaZn)", "hydrogen": [{"nearest_O_Å": 0.983, "next_O_Å": 1.73, "between_those_O_Å": 2.68, "nearest_O's_metals": "Ga at 1.88 Å (4 O), In at 2.17 Å (5 O)", "Bader_charge_e": 0.61}], "film's_change": {"furthest_move": "In by 0.64 Å", "move_over_0.5_Å": "1 In, 1 Zn and 1 O", "bonds_broken": "1 Zn–O", "bonds_made": "1 In–O"}, "over_the_lowest_eV": {"r²SCAN": 0.21, "HSE06": 0.06, "DD-PBE0": 0.03, "HISS": 0.0, "HSE06, relaxed": 0.07}, "share_of_the_defect's_time_in_r²SCAN": {"100 °C": "0%", "400 °C": "0%"}, "notes": ["The fit picked this site."]}], "lowest_way_across_in_r²SCAN": {"steps": 10, "sites": "O 115 (InZn2), O 106 (In2Ga), O 143 (InGaZn2), O 93 (InGa2), O 82 (GaZn2), O 72 (InGaZn), O 115 (InZn2)"}, "limiting_steps": [{"step": "the proton moves to another O", "top": "a saddle", "sites": ["InGaZn", "InZn2"], "H_moves_Å": 2.73, "film's_change": {"furthest_move": "Zn by 0.71 Å", "move_over_0.5_Å": "1 Zn", "bonds_broken": "2 In–O", "bonds_made": "1 Zn–O"}, "hydrogen": [{"nearest_O_Å": 1.166, "next_O_Å": 1.31, "between_those_O_Å": 2.47, "nearest_O's_metals": "Zn at 1.92 Å (4 O), Zn at 2.01 Å (4 O), In at 2.16 Å (6 O)", "Bader_charge_e": 0.62}], "atoms_within_3.5_Å_of_the_moving_H_xyz": "H 0.00 0.00 0.00; O -0.92 0.71 -0.05; O 1.01 -0.83 -0.07; Zn -1.88 -0.95 -0.64; Zn -0.31 1.55 -1.67; O -1.52 -1.65 1.11; In 1.87 -0.03 1.68; O -0.92 -0.09 -2.62; O 0.13 0.49 2.73; Ga -1.34 -0.63 2.68; Ga 2.09 -2.03 -0.99; In -2.44 1.87 0.97; O 1.50 1.97 -2.09; O 1.57 2.96 0.66", "imaginary_wavenumber_cm⁻¹": 847, "over_the_lowest_site_eV": {"r²SCAN": 1.08, "HSE06": 0.97, "DD-PBE0": 0.96, "HISS": 0.98, "HSE06, relaxed": 0.98}, "prefactor_from_r²SCAN's_lowest_site_THz": {"100 °C": 40.0, "200 °C": 19.0, "300 °C": 12.0, "400 °C": 8.3}, "share_of_the_network's_resistance_in_r²SCAN": {"100 °C": "35%", "400 °C": "24%"}, "sets_the_barrier_in": ["r²SCAN"]}, {"step": "the proton moves to another O", "top": "a saddle", "sites": ["InGaZn", "In2Zn"], "H_moves_Å": 3.19, "film's_change": {"furthest_move": "Zn by 0.47 Å"}, "hydrogen": [{"nearest_O_Å": 1.187, "next_O_Å": 1.26, "between_those_O_Å": 2.41, "nearest_O's_metals": "Zn at 2.08 Å (5 O), In at 2.12 Å (5 O), In at 2.12 Å (6 O)", "Bader_charge_e": 0.6}], "atoms_within_3.5_Å_of_the_moving_H_xyz": "H 0.00 0.00 0.00; O 0.23 1.12 0.32; O -0.14 -1.04 -0.70; In 0.15 1.10 -1.80; Zn 0.26 -2.09 0.93; Zn 2.14 0.57 0.94; In -1.72 1.76 0.85; O 1.17 -0.59 2.28; O 2.43 0.22 -1.18; O -1.47 -1.83 1.75; O -1.97 1.68 -1.39; Ga -0.15 -1.91 -2.44; O -0.43 -0.25 -3.25; Ga -3.00 -1.37 0.85", "imaginary_wavenumber_cm⁻¹": 878, "over_the_lowest_site_eV": {"r²SCAN": 1.18, "HSE06": 1.16, "DD-PBE0": 1.16, "HISS": 1.31, "HSE06, relaxed": 1.16}, "prefactor_from_r²SCAN's_lowest_site_THz": {"100 °C": 260.0, "200 °C": 110.0, "300 °C": 65.0, "400 °C": 45.0}, "share_of_the_network's_resistance_in_r²SCAN": {"100 °C": "28%", "400 °C": "31%"}, "sets_the_barrier_in": ["DD-PBE0", "HSE06, relaxed"]}, {"step": "the proton turns on its O", "top": "a saddle", "sites": ["In2Ga"], "H_moves_Å": 2.15, "film's_change": {"furthest_move": "In by 0.33 Å"}, "hydrogen": [{"nearest_O_Å": 0.966, "next_O_Å": 2.31, "between_those_O_Å": 2.87, "nearest_O's_metals": "Ga at 1.90 Å (6 O), In at 2.11 Å (6 O)", "Bader_charge_e": 0.54}], "atoms_within_3.5_Å_of_the_moving_H_xyz": "H 0.00 0.00 0.00; O 0.69 0.21 0.65; Zn -0.27 -1.53 -1.29; O -1.18 -1.95 0.34; O -1.34 -0.01 -1.89; Ga 2.31 0.16 -0.34; In -0.32 1.79 1.61; O -0.56 2.42 -0.49; O 1.58 -1.13 -1.65; Ga -2.05 1.50 -1.14; In -2.67 -0.91 1.30; O -1.50 0.22 2.71; O 2.24 1.70 -1.38; O -2.90 1.13 0.45; O 2.77 -1.52 0.82; Ga 0.77 2.66 -1.80; O 1.12 0.75 3.17", "imaginary_wavenumber_cm⁻¹": 383, "over_the_lowest_site_eV": {"r²SCAN": 1.05, "HSE06": 1.14, "DD-PBE0": 1.17, "HISS": 1.47, "HSE06, relaxed": 1.17}, "prefactor_from_r²SCAN's_lowest_site_THz": {"100 °C": 46.0, "200 °C": 36.0, "300 °C": 32.0, "400 °C": 29.0}, "share_of_the_network's_resistance_in_r²SCAN": {"100 °C": "15%", "400 °C": "6%"}, "sets_the_barrier_in": ["HSE06"], "notes": ["Here or in a minimum beside it the film itself has relaxed for good, for which 0.08 eV, from the search, was added to every method's energy."]}, {"step": "the proton turns on its O", "top": "a saddle", "sites": ["InZn2"], "H_moves_Å": 2.25, "film's_change": {"furthest_move": "Zn by 0.85 Å", "move_over_0.5_Å": "1 Zn", "bonds_broken": "1 Zn–O", "bonds_made": "1 Zn–O"}, "hydrogen": [{"nearest_O_Å": 0.968, "next_O_Å": 1.98, "between_those_O_Å": 2.68, "nearest_O's_metals": "Zn at 1.90 Å (4 O), In at 2.09 Å (5 O)", "Bader_charge_e": 0.6}], "atoms_within_3.5_Å_of_the_moving_H_xyz": "H 0.00 0.00 0.00; O 0.70 -0.65 0.16; O -1.07 1.00 1.33; Zn 2.22 0.47 -0.01; Zn -2.33 -0.01 0.19; O 0.53 1.76 -1.57; In 0.89 -2.65 -0.42; O -1.92 -1.58 1.43; In -0.76 -0.45 2.82; O -2.63 0.74 -1.57; O 2.48 1.88 1.32; Ga -1.63 2.71 1.47", "imaginary_wavenumber_cm⁻¹": 217, "over_the_lowest_site_eV": {"r²SCAN": 1.3, "HSE06": 1.22, "DD-PBE0": 1.2, "HISS": 1.21, "HSE06, relaxed": 1.23}, "prefactor_from_r²SCAN's_lowest_site_THz": {"100 °C": 23.0, "200 °C": 27.0, "300 °C": 29.0, "400 °C": 31.0}, "share_of_the_network's_resistance_in_r²SCAN": {"100 °C": "0%", "400 °C": "2%"}, "sets_the_barrier_in": ["HISS"]}], "long-range_barrier_eV": {"r²SCAN": 1.08, "HSE06": 1.14, "DD-PBE0": 1.16, "HISS": 1.21, "HSE06, relaxed": 1.16}, "its_range_across_methods": {"eV": 0.13, "percent_of_their_mean": 11}, "that_barrier_plus_the_lowest_site's_formation_energy_eV": {"r²SCAN": -0.18, "HSE06": 0.12, "DD-PBE0": 0.53, "HISS": 0.45, "HSE06, relaxed": 0.17}, "level_(+1/−1)_between_the_lowest_forms,_with_H⁻_alone_at_−1,_from_the_conduction_edge_eV": {"r²SCAN": 1.04, "HSE06": 0.85, "DD-PBE0": 0.44, "HISS": 0.51, "HSE06, relaxed": 0.81}, "that_level_with_the_lower_of_H⁻_and_a_hydroxyl_beside_two_trapped_electrons_eV": {"r²SCAN": 0.81, "HSE06": 0.5, "DD-PBE0": 0.09, "HISS": 0.11, "HSE06, relaxed": 0.47}, "methods_agree_on_that_one's_sign": true, "note_on_it": "In r²SCAN it rests on a shallow trap, whose electrons the band may take in a larger cell.", "diffusivity": {"100 °C": {"log10_of_D_in_cm²/s": {"r²SCAN": -15.9, "HSE06": -16.1, "DD-PBE0": -16.2, "HISS": -16.6, "HSE06, relaxed": -15.6}, "range_in_decades": 1.0, "log10_of_D_at_the_edge": "the same", "proton's_over_deuteron's_in_r²SCAN": 3.8}, "200 °C": {"log10_of_D_in_cm²/s": {"r²SCAN": -13.1, "HSE06": -13.2, "DD-PBE0": -13.3, "HISS": -13.6, "HSE06, relaxed": -12.7}, "range_in_decades": 0.9, "log10_of_D_at_the_edge": "the same", "proton's_over_deuteron's_in_r²SCAN": 2.9}, "300 °C": {"log10_of_D_in_cm²/s": {"r²SCAN": -11.2, "HISS": -11.6, "HSE06, relaxed": -10.8}, "range_in_decades": 0.8, "log10_of_D_at_the_edge": "the same", "proton's_over_deuteron's_in_r²SCAN": 2.4}, "400 °C": {"log10_of_D_in_cm²/s": {"r²SCAN": -9.9, "HSE06": -9.9, "DD-PBE0": -10.0, "HISS": -10.2, "HSE06, relaxed": -9.4}, "range_in_decades": 0.8, "log10_of_D_at_the_edge": "the same", "proton's_over_deuteron's_in_r²SCAN": 2.1}}, "Arrhenius_fit_of_D": {"activation_energy_eV": {"r²SCAN": 0.99, "HSE06": 1.03, "DD-PBE0": 1.04, "HISS": 1.07, "HSE06, relaxed": 1.03}, "log10_of_D0_in_cm²/s": {"r²SCAN": -2.5, "HSE06": -2.2, "DD-PBE0": -2.2, "HISS": -2.2, "HSE06, relaxed": -1.7}}, "notes": ["In the search, the defect was undone at 66 minima of charge +1, and gains of up to 0.08 eV were added back at 32 of all 349.", "Of the minima that the fit picked, 1 was converged and kept."], "run_times": ["rough r²SCAN relaxations of a search, in our DFT code, 18 runs (168 atoms): 41 to 138 s each on 4 vCPUs (AMD EPYC, Intel Xeon).", "rough r²SCAN searches for saddles, from guesses or nudged elastic bands, with their descents, in our DFT code, 27 runs (169 atoms): 694 to 2,283 s each on 4 vCPUs (AMD EPYC).", "rough r²SCAN searches for saddles, from guesses or nudged elastic bands, with their descents, in our DFT code, 93 runs (169 atoms): 32 to 141 s each on one H200.", "rough r²SCAN relaxations of a search, in our DFT code, 54 runs (168 atoms): 8 to 18 s each on one H200.", "rough r²SCAN searches for saddles, from guesses or nudged elastic bands, with their descents, in our DFT code, 16 runs (169 atoms): 64 to 981 s each on 8 vCPUs (AMD EPYC, Intel Xeon).", "r²SCAN relaxation and single point, in our DFT code, 7 runs (169 atoms): 13 to 19 s each on one H200.", "single points in HSE06, DD-PBE0, HISS, with the search for lower states, in our DFT code, 18 runs (169 atoms): 37 to 58 s each on one H200.", "HSE06 relaxation and single point, in our DFT code, 7 runs (169 atoms): 21 to 28 s each on one H200.", "the whole cell's rough r²SCAN force constants, by finite differences, in our DFT code, 18 runs (169 atoms): 113 to 183 s each on one H200.", "r²SCAN saddle search and single point, in our DFT code, 11 runs (169 atoms): 13 to 22 s each on one H200.", "HSE06 saddle search and single point, in our DFT code, 11 runs (169 atoms): 27 to 74 s each on one H200.", "the molecule H₂ in each method, in our DFT code (2 atoms): 114 s on 8 vCPUs (AMD EPYC).", "r²SCAN saddle search and single point, in our DFT code, 3 runs (169 atoms): 179 to 400 s each on 8 vCPUs (AMD EPYC, Intel Xeon).", "single points in HSE06, DD-PBE0, HISS, with the search for lower states, in our DFT code, 4 runs (169 atoms): 43 to 86 s each on one H100.", "HSE06 saddle search and single point, in our DFT code, 3 runs (169 atoms): 35 to 53 s each on one H100.", "the whole cell's rough r²SCAN force constants, by finite differences, in our DFT code, 4 runs (169 atoms): 131 to 152 s each on one H100.", "r²SCAN relaxation and single point, in our DFT code (169 atoms): 179 s on 8 vCPUs (AMD EPYC).", "HSE06 relaxation and single point, in our DFT code (169 atoms): 25 s on one H100."]}